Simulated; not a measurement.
{"formula": "RbLaTe2O8", "space_group": "C2/c", "property": "electric field gradients and quadrupole couplings", "method": {"name": "r²SCAN", "program": "dft", "known_error": "In our tests on 74 crystals, 83 quadrupole couplings of various elements lay typically 10% from the measured ones, and within 25% four times in five, though small ones can be far off."}, "notes": ["The gradients are for atoms at rest. Vzz is the tensor's principal value of largest size. A coupling is the size of eQVzz/h, for the isotope's tabulated quadrupole moment Q (Stone, IAEA, INDC(NDS)-0833, 2021). A site's number counts its element's sites in the structure's order.", "Spin–orbit coupling is left out, which can move the gradients at and beside Te. In our tests it moved some heavy elements' by next to nothing, and Bi's in Bi₂Se₃ by over half.", "The remaining notes are on the crystal's structure and ground state.", "The gap in r²SCAN is typically 20 to 30% too narrow, by our tests."], "caution": "Some of these results are doubtful; see the notes after them.", "values": {"sites": {"Rb": {"Vzz_1e21_V_per_m2": 2.17, "asymmetry": 0.63, "isotope": "87Rb", "quadrupole_coupling_size_MHz": 7.0, "highest_NQR_line_MHz": 3.73}, "La": {"Vzz_1e21_V_per_m2": 5.81, "asymmetry": 0.77, "Vzz_axis": "at 41° to its shortest bond (to O)", "isotope": "139La", "quadrupole_coupling_size_MHz": 28.9, "highest_NQR_line_MHz": 5.8}, "Te": {"Vzz_1e21_V_per_m2": 13.0, "asymmetry": 0.83}, "O1": {"Vzz_1e21_V_per_m2": -11.1, "asymmetry": 0.85, "isotope": "17O", "quadrupole_coupling_size_MHz": 6.84, "highest_NQR_line_MHz": 1.85}, "O2": {"Vzz_1e21_V_per_m2": 13.7, "asymmetry": 0.12, "isotope": "17O", "quadrupole_coupling_size_MHz": 8.45, "highest_NQR_line_MHz": 2.53}, "O3": {"Vzz_1e21_V_per_m2": 14.9, "asymmetry": 0.56, "isotope": "17O", "quadrupole_coupling_size_MHz": 9.23, "highest_NQR_line_MHz": 2.63}, "O4": {"Vzz_1e21_V_per_m2": 13.6, "asymmetry": 0.11, "isotope": "17O", "quadrupole_coupling_size_MHz": 8.44, "highest_NQR_line_MHz": 2.53}}}, "structure": {"cell": {"a": 10.879, "b": 11.135, "c": 7.33, "beta": 128.99}, "sites": [["Rb", "4e", 0, 0.2016, 0.25], ["La", "4e", 0, 0.7886, 0.25], ["Te", "8f", 0.1862, 0.4887, 0.6929], ["O", "8f", 0.0222, 0.3947, 0.9732], ["O", "8f", 0.1369, 0.0801, 0.6889], ["O", "8f", 0.179, 0.4347, 0.4297], ["O", "8f", 0.229, 0.157, 0.1511]], "relaxed_in": "r²SCAN", "starting_structure": "a guess, made by putting other elements into another crystal's structure, and relaxing or resizing it with learned potentials"}, "ground_state": {"method": "r²SCAN", "program": "dft", "energy_above_hull_meV_per_atom": 0, "magnetic_order": "none"}, "notes_on_the_results": {"notes": ["Where the asymmetry is near 1, Vzz's sign and axis say little."]}, "run_times": {"this_property": ["r²SCAN single point with electric field gradients (24 atoms, 5×5×5 k-mesh): 7 s on 16 vCPUs (AMD EPYC)."]}}